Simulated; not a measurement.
{"material": "K(110) on Ti-ended Ti₂AlN(0001) (211 MAX structure)", "family": "metal films on conducting carbides and nitrides", "design": {"metal": "K(110)", "substrate": "Ti2AlN(0001):Ti"}, "interface": "K(110) on Ti-ended Ti₂AlN(0001) (211 MAX structure)", "metal_structure": "bcc", "model": "A clean film on a clean face, at 0 K. It is strained to a common cell with at least six of its atoms to a layer, and never to a smaller one or a multiple of that, even where the two lattices match, so it usually meets the face at many different sites. The work of adhesion is the work to part them, or twice the metal's surface energy if that is less. The contact angle follows from it by the Young–Dupré equation.", "method": "r²SCAN+rVV10 with PAW at 450 eV, in the DFT code. The learned potential PET-MAD searched for the face's reconstruction and the film's placing, and DFT relaxed the lowest that it found, with the ceramic's lower half held and the film's outer layers rigid. There is no dipole correction. Each material's crystal and surface energy, and an insulator's band edges, were calculated once beforehand, and aren't among this design's timed runs.", "check_against_measurements": {"summary": "The work of adhesion was compared with published wetting, mostly read at second hand (Samsonov 1980, Xiao 1996, Nicholas 1998, Frage 2002, and others). Nearly all is of liquid drops, whose works were divided by 0.78, the median ratio of the liquids' measured tensions to the calculated surface energies. Only six pairs on these crystals were scored, too few for a verdict. Changes between Ag, Cu, Co and Ni on TiN were 0.89 J/m² off, against 1.68 for predicting none. The one change of substrate was 2.7 J/m² off, against a single doubtful angle for Co on ZrN, so the least change is supported only for a change of metal. On TiN and TiC, Ag, Cu, Co and Sn came out 0.5 to 1.2 J/m² too high. Pairs that reacted in the laboratory or were disputed were left out, though some are allowed here, such as Co on TiC. The angle was not scored, and the height is unchecked. Those six are all on the rock salt structure. Two that were found later, Cu on Mo₂C and Ag on Ti₂SnC, were missed by 0.1 and 0.2 J/m². The second was calculated to wet fully, so its value is just twice silver's surface energy. The other structures are unchecked, as are films of Sb, Bi and compounds.", "properties": {"work of adhesion": {"bar": "missed, with an error in a change of 1.30 J/m² where at most 0.45 was allowed, on 4 independent changes where 8 were needed", "least_change_taken_as_resolved": "1.5 J/m²"}}}, "warnings": ["This face's ending names its highest atoms, or an ionic crystal's highest cation, which needn't make up its whole outer plane."], "work_of_adhesion_J_per_m2": 0.26, "work_to_part_J_per_m2": 1.16, "work_to_part_before_sides_relax_J_per_m2": 1.18, "work_to_part_by_PET_MAD_J_per_m2": 0.98, "contact_angle_degrees": 0, "metal_surface_energy_J_per_m2": 0.13, "ceramic_surface_energy_mean_of_both_faces_J_per_m2": 2.55, "first_layer_above_highest_ceramic_atom_angstrom": 3.24, "first_layer_to_nearest_ceramic_atom": {"K–Al": {"least_angstrom": 7.78, "mean_angstrom": 7.9}, "K–Ti": {"least_angstrom": 3.28, "mean_angstrom": 3.5}, "K–N": {"least_angstrom": 4.39, "mean_angstrom": 4.56}}, "in_the_top_angstrom_of_a_cell_of_the_bare_face": "1 Ti", "area_angstrom2": 114.7, "film_principal_strains": [-0.0094, -0.0294], "angle_as_laid_between_film_shortest_in_plane_bond_and_face_shortest_repeat_degrees": 0.0, "k_mesh": [3, 2, 1], "crystals": ["Ti₂AlN is indexed in P63/mmc, with a = 2.971 Å, c = 13.601 Å, as DFT relaxed it. It started from the Materials Project's entry mp-4978, which PET-MAD relaxed first."], "structure_relaxed_by_PET_MAD": {"cell_angstrom": [[-8.913, 0.0, 0.0], [4.456, -12.864, 0.0], [0.0, 0.0, 37.221]], "elements": ["Al", "Al", "Al", "Al", "Al", "Al", "Al", "Al", "Al", "Al", "Al", "Al", "Al", "Al", "Al", "Ti", "Ti", "Ti", "Ti", "Ti", "Ti", "Ti", "Ti", "Ti", "Ti", "Ti", "Ti", "Ti", "Ti", "Ti", "N", "N", "N", "N", "N", "N", "N", "N", "N", "N", "N", "N", "N", "N", "N", "Ti", "Ti", "Ti", "Ti", "Ti", "Ti", "Ti", "Ti", "Ti", "Ti", "Ti", "Ti", "Ti", "Ti", "Ti", "Al", "Al", "Al", "Al", "Al", "Al", "Al", "Al", "Al", "Al", "Al", "Al", "Al", "Al", "Al", "Ti", "Ti", "Ti", "Ti", "Ti", "Ti", "Ti", "Ti", "Ti", "Ti", "Ti", "Ti", "Ti", "Ti", "Ti", "N", "N", "N", "N", "N", "N", "N", "N", "N", "N", "N", "N", "N", "N", "N", "Ti", "Ti", "Ti", "Ti", "Ti", "Ti", "Ti", "Ti", "Ti", "Ti", "Ti", "Ti", "Ti", "Ti", "Ti", "K", "K", "K", "K", "K", "K", "K", "K", "K", "K", "K", "K", "K", "K", "K", "K", "K", "K", "K", "K", "K", "K", "K", "K"], "positions_angstrom": [[-2.971, -8.576, 5.5], [-4.456, -6.004, 5.5], [-5.942, -3.431, 5.5], [-7.427, -0.858, 5.5], [0.0, -8.576, 5.5], [-1.485, -6.004, 5.5], [-2.971, -3.431, 5.5], [-4.456, -0.858, 5.5], [-1.485, -11.149, 5.5], [2.971, -8.576, 5.5], [1.486, -6.004, 5.5], [0.0, -3.431, 5.5], [-1.485, -0.858, 5.5], [1.486, -11.149, 5.5], [-4.456, -11.149, 5.5], [-1.485, -9.434, 7.725], [-2.971, -6.861, 7.725], [-4.456, -4.288, 7.725], [-5.942, -1.715, 7.725], [1.486, -9.434, 7.725], [0.0, -6.861, 7.725], [-1.485, -4.288, 7.725], [-2.971, -1.715, 7.725], [0.0, -12.007, 7.725], [-4.456, -9.434, 7.725], [-5.942, -6.861, 7.725], [1.486, -4.288, 7.725], [0.0, -1.715, 7.725], [2.971, -12.007, 7.725], [-2.971, -12.007, 7.725], [-2.971, -10.292, 8.906], [-4.456, -7.719, 8.906], [-5.942, -5.146, 8.906], [-7.427, -2.573, 8.906], [0.0, -10.292, 8.906], [-1.485, -7.719, 8.906], [-2.971, -5.146, 8.906], [-4.456, -2.573, 8.906], [-5.942, -0.0, 8.906], [2.971, -10.292, 8.906], [1.486, -7.719, 8.906], [0.0, -5.146, 8.906], [-1.485, -2.573, 8.906], [-2.971, -0.0, 8.906], [0.0, -0.0, 8.906], [-2.971, -8.576, 10.068], [-4.456, -6.003, 10.068], [-5.942, -3.43, 10.068], [-7.427, -0.858, 10.068], [0.0, -8.576, 10.068], [-1.485, -6.003, 10.068], [-2.971, -3.43, 10.068], [-4.456, -0.858, 10.068], [-1.485, -11.149, 10.068], [2.971, -8.576, 10.068], [1.486, -6.003, 10.068], [0.0, -3.43, 10.068], [-1.486, -0.858, 10.068], [1.486, -11.149, 10.068], [-4.456, -11.149, 10.068], [-1.48, -9.433, 12.3], [-2.968, -6.854, 12.301], [-4.459, -4.286, 12.297], [-5.946, -1.716, 12.299], [1.48, -9.429, 12.297], [0.001, -6.859, 12.304], [-1.482, -4.292, 12.299], [-2.97, -1.714, 12.296], [-0.002, -12.006, 12.295], [-4.454, -9.433, 12.296], [-5.944, -6.853, 12.299], [1.486, -4.292, 12.298], [0.006, -1.715, 12.3], [2.972, -12.006, 12.296], [-2.967, -12.01, 12.3], [-2.964, -8.574, 14.536], [-4.458, -5.99, 14.545], [-5.953, -3.445, 14.546], [-7.423, -0.865, 14.556], [0.0, -8.58, 14.553], [-1.481, -6.008, 14.56], [-2.969, -3.438, 14.531], [-4.462, -0.863, 14.533], [-1.473, -11.158, 14.547], [2.967, -8.575, 14.527], [1.486, -6.006, 14.556], [0.012, -3.443, 14.539], [-1.48, -0.856, 14.534], [1.475, -11.148, 14.537], [-4.455, -11.16, 14.539], [-2.957, -10.298, 15.652], [-4.46, -7.707, 15.646], [-5.946, -5.147, 15.693], [-7.429, -2.579, 15.687], [-0.0, -10.295, 15.689], [-1.488, -7.724, 15.687], [-2.968, -5.142, 15.683], [-4.468, -2.589, 15.65], [-5.936, -0.009, 15.685], [2.958, -10.297, 15.648], [1.493, -7.728, 15.68], [0.002, -5.148, 15.69], [-1.471, -2.582, 15.647], [-2.978, 0.012, 15.652], [0.003, -0.004, 15.685], [-1.504, -9.433, 16.878], [-2.992, -6.873, 16.869], [-4.446, -4.284, 16.877], [-5.926, -1.735, 16.874], [1.502, -9.447, 16.876], [0.009, -6.879, 16.879], [-1.492, -4.275, 16.873], [-2.973, -1.717, 16.818], [0.0, -12.03, 16.88], [-4.461, -9.44, 16.823], [-5.936, -6.883, 16.873], [1.473, -4.288, 16.89], [-0.021, -1.718, 16.872], [2.964, -12.01, 16.867], [-2.97, -11.998, 16.87], [-4.41, -9.572, 20.099], [-5.993, -5.315, 20.171], [-3.024, -13.936, 20.151], [-8.825, -10.088, 20.164], [-10.368, -5.832, 20.158], [-7.404, -14.557, 20.067], [-6.005, -12.037, 24.133], [-7.465, -7.79, 24.127], [-8.949, -3.442, 24.2], [-1.545, -12.037, 24.147], [-3.005, -7.772, 24.169], [-4.49, -3.476, 24.18], [-4.495, -9.917, 27.972], [-5.981, -5.628, 27.972], [-3.01, -14.205, 27.972], [-8.952, -9.917, 27.972], [-10.437, -5.628, 27.972], [-7.466, -14.205, 27.972], [-5.981, -12.061, 31.721], [-7.466, -7.773, 31.721], [-8.952, -3.484, 31.721], [-1.524, -12.061, 31.721], [-3.01, -7.773, 31.721], [-4.495, -3.484, 31.721]]}, "structure_relaxed_by_DFT": {"cell_angstrom": [[-8.913, 0.0, 0.0], [4.456, -12.864, 0.0], [0.0, 0.0, 37.221]], "elements": ["Al", "Al", "Al", "Al", "Al", "Al", "Al", "Al", "Al", "Al", "Al", "Al", "Al", "Al", "Al", "Ti", "Ti", "Ti", "Ti", "Ti", "Ti", "Ti", "Ti", "Ti", "Ti", "Ti", "Ti", "Ti", "Ti", "Ti", "N", "N", "N", "N", "N", "N", "N", "N", "N", "N", "N", "N", "N", "N", "N", "Ti", "Ti", "Ti", "Ti", "Ti", "Ti", "Ti", "Ti", "Ti", "Ti", "Ti", "Ti", "Ti", "Ti", "Ti", "Al", "Al", "Al", "Al", "Al", "Al", "Al", "Al", "Al", "Al", "Al", "Al", "Al", "Al", "Al", "Ti", "Ti", "Ti", "Ti", "Ti", "Ti", "Ti", "Ti", "Ti", "Ti", "Ti", "Ti", "Ti", "Ti", "Ti", "N", "N", "N", "N", "N", "N", "N", "N", "N", "N", "N", "N", "N", "N", "N", "Ti", "Ti", "Ti", "Ti", "Ti", "Ti", "Ti", "Ti", "Ti", "Ti", "Ti", "Ti", "Ti", "Ti", "Ti", "K", "K", "K", "K", "K", "K", "K", "K", "K", "K", "K", "K", "K", "K", "K", "K", "K", "K", "K", "K", "K", "K", "K", "K"], "positions_angstrom": [[-2.971, -8.576, 5.5], [-4.456, -6.004, 5.5], [-5.942, -3.431, 5.5], [-7.427, -0.858, 5.5], [0.0, -8.576, 5.5], [-1.485, -6.004, 5.5], [-2.971, -3.431, 5.5], [-4.456, -0.858, 5.5], [-1.485, -11.149, 5.5], [2.971, -8.576, 5.5], [1.486, -6.004, 5.5], [0.0, -3.431, 5.5], [-1.485, -0.858, 5.5], [1.486, -11.149, 5.5], [-4.456, -11.149, 5.5], [-1.485, -9.434, 7.725], [-2.971, -6.861, 7.725], [-4.456, -4.288, 7.725], [-5.942, -1.715, 7.725], [1.486, -9.434, 7.725], [0.0, -6.861, 7.725], [-1.485, -4.288, 7.725], [-2.971, -1.715, 7.725], [0.0, -12.007, 7.725], [-4.456, -9.434, 7.725], [-5.942, -6.861, 7.725], [1.486, -4.288, 7.725], [0.0, -1.715, 7.725], [2.971, -12.007, 7.725], [-2.971, -12.007, 7.725], [-2.971, -10.292, 8.906], [-4.456, -7.719, 8.906], [-5.942, -5.146, 8.906], [-7.427, -2.573, 8.906], [0.0, -10.292, 8.906], [-1.485, -7.719, 8.906], [-2.971, -5.146, 8.906], [-4.456, -2.573, 8.906], [-5.942, -0.0, 8.906], [2.971, -10.292, 8.906], [1.486, -7.719, 8.906], [0.0, -5.146, 8.906], [-1.485, -2.573, 8.906], [-2.971, -0.0, 8.906], [0.0, -0.0, 8.906], [-2.971, -8.576, 10.068], [-4.456, -6.003, 10.068], [-5.942, -3.43, 10.068], [-7.427, -0.858, 10.068], [0.0, -8.576, 10.068], [-1.485, -6.003, 10.068], [-2.971, -3.43, 10.068], [-4.456, -0.858, 10.068], [-1.485, -11.149, 10.068], [2.971, -8.576, 10.068], [1.486, -6.003, 10.068], [0.0, -3.43, 10.068], [-1.486, -0.858, 10.068], [1.486, -11.149, 10.068], [-4.456, -11.149, 10.068], [-1.484, -9.436, 12.292], [-2.972, -6.859, 12.292], [-4.461, -4.289, 12.291], [-5.945, -1.719, 12.293], [1.481, -9.436, 12.292], [-0.0, -6.863, 12.294], [-1.483, -4.29, 12.292], [-2.972, -1.716, 12.292], [-0.001, -12.008, 12.291], [-4.456, -9.436, 12.291], [-5.944, -6.859, 12.292], [1.485, -4.29, 12.293], [0.001, -1.717, 12.293], [2.969, -12.008, 12.291], [-2.97, -12.011, 12.293], [-2.97, -8.576, 14.532], [-4.46, -6.001, 14.537], [-5.946, -3.435, 14.538], [-7.429, -0.862, 14.54], [-0.003, -8.579, 14.538], [-1.487, -6.006, 14.54], [-2.975, -3.438, 14.53], [-4.463, -0.86, 14.532], [-1.486, -11.155, 14.538], [2.964, -8.578, 14.529], [1.482, -6.005, 14.539], [0.0, -3.434, 14.536], [-1.486, -0.856, 14.533], [1.481, -11.156, 14.537], [-4.46, -11.159, 14.535], [-2.968, -10.297, 15.697], [-4.459, -7.714, 15.697], [-5.946, -5.147, 15.711], [-7.43, -2.575, 15.713], [-0.003, -10.294, 15.707], [-1.489, -7.72, 15.711], [-2.973, -5.149, 15.71], [-4.46, -2.578, 15.702], [-5.945, -0.003, 15.714], [2.964, -10.3, 15.7], [1.484, -7.722, 15.711], [-0.002, -5.148, 15.712], [-1.486, -2.575, 15.696], [-2.973, 0.0, 15.707], [-0.003, -0.001, 15.716], [-1.493, -9.434, 16.833], [-2.978, -6.862, 16.84], [-4.456, -4.285, 16.84], [-5.939, -1.72, 16.835], [1.488, -9.439, 16.826], [-0.0, -6.863, 16.838], [-1.489, -4.282, 16.829], [-2.97, -1.717, 16.797], [-0.002, -12.009, 16.838], [-4.458, -9.435, 16.787], [-5.94, -6.866, 16.828], [1.481, -4.288, 16.84], [-0.009, -1.714, 16.831], [2.966, -12.004, 16.854], [-2.972, -12.001, 16.84], [-4.457, -9.698, 20.068], [-5.964, -5.436, 20.096], [-3.007, -14.033, 20.111], [-8.854, -10.064, 20.091], [-10.362, -5.78, 20.11], [-7.417, -14.383, 20.075], [-5.969, -12.038, 24.107], [-7.446, -7.752, 24.129], [-8.949, -3.468, 24.117], [-1.515, -12.044, 24.162], [-2.993, -7.753, 24.166], [-4.491, -3.467, 24.174], [-4.493, -9.913, 27.991], [-5.979, -5.624, 27.991], [-3.008, -14.201, 27.991], [-8.95, -9.913, 27.991], [-10.435, -5.624, 27.991], [-7.464, -14.201, 27.991], [-5.979, -12.057, 31.74], [-7.464, -7.769, 31.74], [-8.95, -3.48, 31.74], [-1.522, -12.057, 31.74], [-3.008, -7.769, 31.74], [-4.493, -3.48, 31.74]]}, "work_of_adhesion_is_capped": "The calculated work to part is larger than the metal's own work of cohesion, so the work of adhesion is the latter. The work to part is the interface's, and a margin of under about 0.1 J/m² doesn't settle which would break first.", "run_times": ["search of a film's placings with PET-MAD (144 atoms): 73 s on 16 vCPUs (AMD EPYC).", "r²SCAN+rVV10 relaxation of a slab, 5 runs (24 to 144 atoms): 40 to 897 s each on 16 vCPUs (AMD EPYC, Intel Xeon)."]}